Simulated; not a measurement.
{"series": "The ions of CoClₙBr, in the gas", "what_changes": "the number of Cl ligands, n", "about": "These values are gathered from the members' own records, and the series may have further members that aren't given here. A pair of members is compared in the methods that have both. The methods disagree on it if two put it in opposite orders, each by more than any stated margin, and it's otherwise too close to tell if one is within that margin. Signs are counted likewise. A percentage is null where the mean size is within the margin. Agreement between methods doesn't show that they're right.", "quantities": [{"quantity": "the vertical ionisation energy, in eV", "methods_and_checks": ["Single points in PySCF, in a triple-zeta basis with diffuse functions (quadruple zeta for CCSD(T)), on ωB97X-D3(BJ) structures, with a shared spin–orbit shift and, unless the value is vertical, zero-point energy. A member may never have been made. The check that follows covers only the members that are marked as within it. On 24 measured vertical ionisation energies of transition metals' compounds (d⁰ and d¹⁰ halides and oxides, metallocenes and two carbonyls), ωB97M-V is off by a mean of 0.22 eV (2.3%), which passes the limit of 5% that was set beforehand, as do its trends."], "members": [{"member": "CoBr", "note": "The lowest state of CoBr⁺ at the neutral's structure differs from the neutral's by more than one electron's orbital, so a spectrum's first strong band may be another's. In the reference determinant of B2GP-PLYP-D3(BJ), CoBr is a mixture of spins (⟨S²⟩ is 2.90, against 2.00 for a pure triplet), which makes B2GP-PLYP-D3(BJ) less sure. Its own record has more doubts.", "ωB97M-V": 8.67, "PBE0-D3(BJ)": 8.48, "r²SCAN-D4": 8.56, "B2GP-PLYP-D3(BJ)": 8.11, "CCSD(T)": 8.56}, {"member": "CoClBr", "ωB97M-V": 10.65, "PBE0-D3(BJ)": 10.21, "r²SCAN-D4": 9.77, "B2GP-PLYP-D3(BJ)": 10.74, "CCSD(T)": 10.59}, {"member": "CoCl2Br", "ωB97M-V": 10.85, "PBE0-D3(BJ)": 10.71, "r²SCAN-D4": 10.65, "B2GP-PLYP-D3(BJ)": 10.85, "CCSD(T)": 10.95}], "agreement": {"margin": 0.05, "all methods": {"on_each_member's_sign": {"agree": 3, "disagree": 0}, "on_each_pair's_order": {"agree": 3, "disagree": 0}}, "PBE0-D3(BJ) against ωB97M-V": {"on_each_member's_sign": {"agree": 3, "disagree": 0}, "on_each_pair's_order": {"agree": 3, "disagree": 0}, "mean_difference": -0.257, "mean_absolute_difference_as_percent_of_the_mean_size": 2.6, "mean_absolute_difference_in_changes_between_members_as_percent_of_their_mean_size": 13.8}, "r²SCAN-D4 against ωB97M-V": {"on_each_member's_sign": {"agree": 3, "disagree": 0}, "on_each_pair's_order": {"agree": 3, "disagree": 0}, "mean_difference": -0.397, "mean_absolute_difference_as_percent_of_the_mean_size": 3.9, "mean_absolute_difference_in_changes_between_members_as_percent_of_their_mean_size": 35.3}, "B2GP-PLYP-D3(BJ) against ωB97M-V": {"on_each_member's_sign": {"agree": 3, "disagree": 0}, "on_each_pair's_order": {"agree": 3, "disagree": 0}, "mean_difference": -0.157, "mean_absolute_difference_as_percent_of_the_mean_size": 2.2, "mean_absolute_difference_in_changes_between_members_as_percent_of_their_mean_size": 29.8}, "CCSD(T) against ωB97M-V": {"on_each_member's_sign": {"agree": 3, "disagree": 0}, "on_each_pair's_order": {"agree": 3, "disagree": 0}, "mean_difference": -0.0233, "mean_absolute_difference_as_percent_of_the_mean_size": 0.9, "mean_absolute_difference_in_changes_between_members_as_percent_of_their_mean_size": 9.6}}}, {"quantity": "the adiabatic ionisation energy, in eV", "methods_and_checks": ["Single points in PySCF, in a triple-zeta basis with diffuse functions (quadruple zeta for CCSD(T)), on ωB97X-D3(BJ) structures, with a shared spin–orbit shift and, unless the value is vertical, zero-point energy. A member may never have been made. Each ion has the lowest form that any start reached. Other isomers weren't searched for, and may lie lower. The check that follows covers only the members that are marked as within it. On 23 measured adiabatic ionisation energies of transition metals' compounds (small oxides, carbonyls, Cp compounds and three monofluorides), ωB97M-V is off by a mean of 0.22 eV (2.9%), which passes the limit of 5% that was set beforehand, as do its trends."], "members": [{"member": "CoBr", "note": "In the reference determinant of B2GP-PLYP-D3(BJ), CoBr is a mixture of spins (⟨S²⟩ is 2.90, against 2.00 for a pure triplet), which makes B2GP-PLYP-D3(BJ) less sure. In B2GP-PLYP-D3(BJ), CoBr slid away from the electronic state that it started in. Its own record has more doubts.", "ωB97M-V": 8.64, "PBE0-D3(BJ)": 8.46, "r²SCAN-D4": 8.48, "B2GP-PLYP-D3(BJ)": 8.09, "CCSD(T)": 8.53}, {"member": "CoClBr", "ωB97M-V": 10.61, "PBE0-D3(BJ)": 10.17, "r²SCAN-D4": 9.73, "B2GP-PLYP-D3(BJ)": 10.71, "CCSD(T)": 10.52}, {"member": "CoCl2Br", "note": "CoCl2Br⁺ has 1 new Cl–Br contact at a bonding distance (2.16 Å). So this value isn't comparable with an intact ion's. In r²SCAN-D4 the adiabatic ionisation energy is above the vertical one, by up to 0.28 eV in electronic energy, which a method's own lowest structures and states couldn't give. These are single points on ωB97X-D3(BJ)'s, so at least one of the two values is poor there. In r²SCAN-D4, CoCl2Br⁺ slid away from the electronic state that it started in.", "ωB97M-V": 10.06, "PBE0-D3(BJ)": 10.32, "r²SCAN-D4": 10.95, "B2GP-PLYP-D3(BJ)": 10.26, "CCSD(T)": 10.36}], "agreement": {"margin": 0.05, "all methods": {"on_each_member's_sign": {"agree": 3, "disagree": 0}, "on_each_pair's_order": {"agree": 2, "disagree": 1}}, "PBE0-D3(BJ) against ωB97M-V": {"on_each_member's_sign": {"agree": 3, "disagree": 0}, "on_each_pair's_order": {"agree": 2, "disagree": 1}, "mean_difference": -0.12, "mean_absolute_difference_as_percent_of_the_mean_size": 3.0, "mean_absolute_difference_in_changes_between_members_as_percent_of_their_mean_size": 35.5}, "r²SCAN-D4 against ωB97M-V": {"on_each_member's_sign": {"agree": 3, "disagree": 0}, "on_each_pair's_order": {"agree": 2, "disagree": 1}, "mean_difference": -0.05, "mean_absolute_difference_as_percent_of_the_mean_size": 6.6, "mean_absolute_difference_in_changes_between_members_as_percent_of_their_mean_size": 89.8}, "B2GP-PLYP-D3(BJ) against ωB97M-V": {"on_each_member's_sign": {"agree": 3, "disagree": 0}, "on_each_pair's_order": {"agree": 3, "disagree": 0}, "mean_difference": -0.0833, "mean_absolute_difference_as_percent_of_the_mean_size": 2.9, "mean_absolute_difference_in_changes_between_members_as_percent_of_their_mean_size": 38.1}, "CCSD(T) against ωB97M-V": {"on_each_member's_sign": {"agree": 3, "disagree": 0}, "on_each_pair's_order": {"agree": 3, "disagree": 0}, "mean_difference": 0.0333, "mean_absolute_difference_as_percent_of_the_mean_size": 1.7, "mean_absolute_difference_in_changes_between_members_as_percent_of_their_mean_size": 20.8}}}, {"quantity": "the adiabatic electron affinity, in eV", "methods_and_checks": ["Single points in PySCF, in a triple-zeta basis with diffuse functions (quadruple zeta for CCSD(T)), on ωB97X-D3(BJ) structures, with a shared spin–orbit shift and, unless the value is vertical, zero-point energy. A member may never have been made. Each ion has the lowest form that any start reached. Other isomers weren't searched for, and may lie lower. The check that follows covers only the members that are marked as within it. On 36 measured adiabatic electron affinities of transition metals' compounds (mostly oxides and carbonyls, with only two halides), ωB97M-V is off by a mean of 0.20 eV (9.8%), which passes the limit of 12% that was set beforehand, as do its trends."], "members": [{"member": "CoBr", "note": "The methods disagree on the spin of CoBr⁻: the doublet is lower in B2GP-PLYP-D3(BJ), by up to 0.02 eV. The relaxed CoBr⁻ is taken as the quartet in every method. In the reference determinant of B2GP-PLYP-D3(BJ), CoBr is a mixture of spins (⟨S²⟩ is 2.90, against 2.00 for a pure triplet), which makes B2GP-PLYP-D3(BJ) less sure. Its own record has more doubts.", "ωB97M-V": 1.37, "PBE0-D3(BJ)": 1.48, "r²SCAN-D4": 1.6, "B2GP-PLYP-D3(BJ)": 1.77, "CCSD(T)": 1.51}, {"member": "CoClBr", "ωB97M-V": 2.6, "PBE0-D3(BJ)": 2.48, "r²SCAN-D4": 2.57, "B2GP-PLYP-D3(BJ)": 2.81, "CCSD(T)": 2.55}, {"member": "CoCl2Br", "ωB97M-V": 4.64, "PBE0-D3(BJ)": 4.29, "r²SCAN-D4": 3.75, "B2GP-PLYP-D3(BJ)": 4.51, "CCSD(T)": 4.41}], "agreement": {"margin": 0.05, "all methods": {"on_each_member's_sign": {"agree": 3, "disagree": 0}, "on_each_pair's_order": {"agree": 3, "disagree": 0}}, "PBE0-D3(BJ) against ωB97M-V": {"on_each_member's_sign": {"agree": 3, "disagree": 0}, "on_each_pair's_order": {"agree": 3, "disagree": 0}, "mean_difference": -0.12, "mean_absolute_difference_as_percent_of_the_mean_size": 6.7, "mean_absolute_difference_in_changes_between_members_as_percent_of_their_mean_size": 14.1}, "r²SCAN-D4 against ωB97M-V": {"on_each_member's_sign": {"agree": 3, "disagree": 0}, "on_each_pair's_order": {"agree": 3, "disagree": 0}, "mean_difference": -0.23, "mean_absolute_difference_as_percent_of_the_mean_size": 13.4, "mean_absolute_difference_in_changes_between_members_as_percent_of_their_mean_size": 34.3}, "B2GP-PLYP-D3(BJ) against ωB97M-V": {"on_each_member's_sign": {"agree": 3, "disagree": 0}, "on_each_pair's_order": {"agree": 3, "disagree": 0}, "mean_difference": 0.16, "mean_absolute_difference_as_percent_of_the_mean_size": 8.6, "mean_absolute_difference_in_changes_between_members_as_percent_of_their_mean_size": 16.2}, "CCSD(T) against ωB97M-V": {"on_each_member's_sign": {"agree": 3, "disagree": 0}, "on_each_pair's_order": {"agree": 3, "disagree": 0}, "mean_difference": -0.0467, "mean_absolute_difference_as_percent_of_the_mean_size": 4.9, "mean_absolute_difference_in_changes_between_members_as_percent_of_their_mean_size": 11.3}}}, {"quantity": "the peak of the total cross section for ionisation by electrons, in Å²", "methods_and_checks": ["The binary-encounter-Bethe (BEB) model, on PySCF's Hartree–Fock orbitals with its threshold moved to DFT's ionisation energy, or on G₀W₀'s levels from ωB97X-D3(BJ). Both have core potentials beyond Ne. On 1 measured peak cross section of a transition metal's compound, BEB on Hartree–Fock's levels is off by 0.30 Å² (2.0%), but that is too few to judge."], "members": [{"member": "CoBr", "note": "Hartree–Fock settled in another electronic state than DFT's, so the sum on its levels is rougher than usual. In the reference determinant of B2GP-PLYP-D3(BJ), CoBr is a mixture of spins (⟨S²⟩ is 2.90, against 2.00 for a pure triplet), which makes B2GP-PLYP-D3(BJ) less sure. Its own record has more doubts.", "BEB on Hartree–Fock's levels": 7.52, "BEB on G₀W₀'s levels": 8.19}, {"member": "CoClBr", "BEB on Hartree–Fock's levels": 9.75, "BEB on G₀W₀'s levels": 10.4}, {"member": "CoCl2Br", "BEB on Hartree–Fock's levels": 12.0, "BEB on G₀W₀'s levels": 13.5}], "agreement": {"BEB on G₀W₀'s levels against BEB on Hartree–Fock's levels": {"on_each_member's_sign": {"agree": 3, "disagree": 0}, "on_each_pair's_order": {"agree": 3, "disagree": 0}, "mean_difference": 0.94, "mean_absolute_difference_as_percent_of_the_mean_size": 9.6, "mean_absolute_difference_in_changes_between_members_as_percent_of_their_mean_size": 19.0}}}, {"quantity": "the mean static electronic polarisability, in Å³", "methods_and_checks": ["ωB97M-V without its VV10 term, in PySCF, with all electrons in x2c-TZVPPall and diffuse functions. The polarisability is the electronic part alone, from the dipole in small static fields. The check that follows covers only the members that are marked as within it. On 16 measured polarisabilities (of hydrides, halides, three metallocenes and OsO4), ωB97M-V is off by a mean of 0.31 Å³ (3.6%), which passes the limit of 6% that was set beforehand, as do its trends."], "members": [{"member": "CoBr", "note": "In the reference determinant of B2GP-PLYP-D3(BJ), CoBr is a mixture of spins (⟨S²⟩ is 2.90, against 2.00 for a pure triplet), which makes B2GP-PLYP-D3(BJ) less sure. In B2GP-PLYP-D3(BJ), CoBr slid away from the electronic state that it started in.", "ωB97M-V": 8.1}, {"member": "CoClBr", "ωB97M-V": 9.48}, {"member": "CoCl2Br", "ωB97M-V": 13.4}]}]}